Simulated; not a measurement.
{"formula": "Ba2AlNbO6", "space_group": "R-3m", "property": "elastic stiffness", "method": {"name": "r²SCAN, from the stresses under strains of about 1% with the atoms relaxed, at 0 K", "program": "dft", "known_error": "In our tests of r²SCAN on semiconductors and insulators without moments, the bulk modulus was typically 6% from the measured one (167 crystals), and the shear modulus 4%, mostly too high (57)."}, "notes": ["The constants are the independent ones, in Voigt's notation, with x along a and y in the plane of a and b.", "The first three moduli are a polycrystal's, as Hill's means of Reuss's and Voigt's bounds, and they give the sound speeds and the Debye temperature. The hydrostatic bulk modulus is a single crystal's, in the limit of zero pressure. The minimum conductivity is Cahill's estimate of what vibrations alone would carry in the same solid fully disordered, at high temperature, and isn't the crystal's.", "An elastically stable crystal can still have unstable vibrations.", "The remaining notes are on the crystal's structure and ground state.", "In a wide-gap oxide of Ti, V, Nb, Ta, Mo or W, the gap in r²SCAN is typically 0 to 15% below the measured edge of absorption, by our tests."], "structure": {"cell": {"a": 5.757, "c": 28.102}, "sites": [["Ba", "6c", 0, 0, 0.1323], ["Ba", "6c", 0, 0, 0.2822], ["Al", "3a", 0, 0, 0], ["Al", "3b", 0, 0, 0.5], ["Nb", "6c", 0, 0, 0.4064], ["O", "18h", 0.1486, 0.8514, 0.4568], ["O", "18h", 0.163, 0.837, 0.0388]], "relaxed_in": "r²SCAN", "starting_structure": "a calculated one from the Alexandria database"}, "values": {"bulk_modulus_GPa": 140, "shear_modulus_GPa": 70.5, "young_modulus_GPa": 181, "poisson_ratio": 0.28, "elastically_stable": true, "elastic_constants_GPa": {"C11": 241, "C12": 93.6, "C13": 70.2, "C33": 311, "C44": 53.4, "C14": 6.1}, "density_g_per_cm3": 6.06, "hydrostatic_bulk_modulus_GPa": 140, "bulk_modulus_bounds_GPa": [140, 140], "shear_modulus_bounds_GPa": [67.5, 73.5], "universal_anisotropy_index": 0.45, "bulk_over_shear_modulus": 1.98, "young_moduli_along_x_y_z_GPa": [198, 198, 282], "linear_compressibilities_along_x_y_z_per_TPa": [2.55, 2.55, 2.06], "longitudinal_sound_speed_km_per_s": 6.21, "transverse_sound_speed_km_per_s": 3.41, "mean_sound_speed_km_per_s": 3.8, "debye_temperature_K": 476, "minimum_lattice_thermal_conductivity_W_per_m_K": 1.3}, "ground_state": {"method": "r²SCAN", "program": "dft", "energy_above_hull_meV_per_atom": 37, "magnetic_order": "none"}, "notes_on_the_results": {"notes": ["The remaining notes are on the crystal's structure and ground state.", "Another structure of this formula, one built by analogy with a form of Sr₂AlNbO₆, in space group Fm-3m, lies 27 meV per atom below the crystal."]}, "run_times": {"this_property": ["r²SCAN relaxation in a fixed cell for the elastic constants, 5 runs (20 atoms, 64 k-points): from 7 s (2 steps) to 18 s (5 steps) on 16 vCPUs, summing to 63 s."]}}